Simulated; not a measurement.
{"formula": "YCuSe2", "space_group": "C2/m", "property": "point defect", "of": {"defect": "Se vacancy", "site": ["Se", "4i", 0.3805, 0, 0.7058]}, "method": {"name": "DD-RSH-CAM supercell at one k-point, with the atoms held where r²SCAN left them after a search in PBEsol, and corrected for its size", "program": "VASP 6.6.1, with our DFT code for the band gap and the permittivities, and pydefect 0.10.1 for the correction", "known_error": "Seven anion vacancies' levels were 0.2 eV from measured ones on average."}, "notes": ["Only the nearest neighbours are listed, so longer bonds may be left out.", "The remaining notes are on the crystal's structure and ground state.", "r²SCAN puts Cu's and Ag's filled d levels too high, so such a compound's gap is typically 0.6 to 1.1 eV too narrow, and can close."], "caution": "Some of these results are doubtful; see the notes after them.", "structure": {"cell": {"a": 14.556, "b": 4.07, "c": 7.088, "beta": 117.98}, "sites": [["Y", "4i", 0.2496, 0, 0.255], ["Cu", "4i", 0.0642, 0, 0.4056], ["Se", "4i", 0.1267, 0, 0.7954], ["Se", "4i", 0.3805, 0, 0.7058]], "relaxed_in": "r²SCAN", "starting_structure": "a guess, made by putting other elements into another crystal's structure, and relaxing or resizing it with learned potentials"}, "values": {"host_band_gap_eV": 2.24, "stable_charges": [2, 0], "further_charges_may_be_stable": true, "transition_levels": [{"charges": "+2/0", "above_valence_band_eV": 1.01, "below_conduction_band_eV": 1.24}]}, "ground_state": {"method": "r²SCAN", "program": "our DFT code", "energy_above_hull_meV_per_atom": 3, "magnetic_order": "none"}, "notes_on_the_results": {"notes": ["Charges from +2 to 0 were calculated, in a supercell of 48 atoms whose images lie 9.6 Å apart. There, at one mean-value k-point, away from Γ, VASP relaxed seven defect structures with PBEsol, and then, with r²SCAN, the best at each charge that the defect held. A relaxation stops, often at its first step in the second functional, once it is predicted to gain under 4 meV more in the first or 8 meV in the second, and that gain is counted. One that runs out of steps may have up to 50 meV left. The size correction (after Kumagai and Oba) uses a static permittivity of 11.2 to 15.9 by axis. Of two sites it is on the one that is lowest at a charge of +2, by 0.17 eV in PBEsol. Its other charges were started only there, and on another site its levels may differ.", "VASP then ran DD-RSH-CAM on three of the defect's structures and on the perfect cell, with the atoms held. Those are the states that were stable in r²SCAN or might become so, and the hybrid hasn't tested any other charge. The valence-band top is the perfect cell's highest level, moved by r²SCAN's step from its k-point to the true top, and the gap of 2.2 eV is DD-RSH-CAM's by our DFT code. DD-RSH-CAM's share of exact exchange falls from 100% at short range to 12% at long range, which is the inverse of the crystal's electronic permittivity, and is half way between at 0.4 Å. In our tests DD-RSH-CAM gives Cu₂O its measured gap, but makes those of CuCl, CuBr and CuI 0.5 to 0.8 eV too wide.", "As the Fermi level rises through the gap, the defect's charge goes from +2 to 0. (+2/0) lies 1.01 eV above the valence-band top and 1.24 eV below the conduction-band bottom. It takes more than one electron at once (negative U), and there the charge +1 lies 0.15 eV higher. No negative state was found to be stable in the gap.", "Counting from the valence-band top, the study from r²SCAN's energies, in HSE06's gap of 2.0 eV, has (+2/0) at 0.79 eV. That puts (+2/0) 1.18 eV below HSE06's conduction-band bottom.", "At a charge of +2, its 2 nearest Cu (at first 2.45 Å away) move about 0.75 Å outwards, and its 3 nearest Y (at first 2.85 to 2.88 Å away) move about 0.3 Å outwards. At a charge of 0, one Cu atom nearby moves 1.0 Å towards the site, and then has 2 Cu at 2.45 to 3.09 Å, 2 Se at 2.60 to 2.74 Å and 2 Y at 2.96 to 3.27 Å, while one other Cu atom moves 0.7 Å towards the site.", "No run was made at a negative charge, since the search stops where PBEsol shows no level of the defect's own for more electrons, so such a state isn't ruled out."]}, "run_times": {"this_property": ["Our DFT code, r²SCAN DFPT permittivity and Born charges with their ground state (8 atoms, 135 k-points, further k-points of its own for the field's response): 52 s on 16 vCPUs (AMD EPYC).", "Our DFT code, RPA@r²SCAN dielectric matrix at one q-point with its ground state (8 atoms, 4 k-points, 773 empty bands, 150 eV screening cutoff): 20 s on 16 vCPUs (Intel Xeon).", "Our DFT code, DD-RSH-CAM single point (8 atoms, 108 k-points): 91 s on 16 vCPUs (Intel Xeon).", "Our DFT code, DD-RSH-CAM's screened stand-in single point with band energies (8 atoms, 108 k-points, bands at 2 k-points): 2.4 min on 16 vCPUs (Intel Xeon).", "Our DFT code, r²SCAN single point (8 atoms, 48 k-points): 8 s on 4 vCPUs (Intel Xeon).", "Our DFT code, HSE06 single point with band energies (8 atoms, 108 k-points, bands at 2 k-points): 66 s on 16 vCPUs (AMD EPYC).", "Our DFT code, r²SCAN single point with band energies (8 atoms, 108 k-points, bands at 4 k-points): 11 s on 4 vCPUs (Intel Xeon).", "Our DFT code, r²SCAN DFPT Γ-point phonons, permittivity and Born charges with their ground state (8 atoms, 135 k-points, further k-points of its own for the field's response): 59 s on 16 vCPUs (AMD EPYC).", "pydefect, finite-size charge corrections, 9 runs: 2 to 3 s each on 4 vCPUs (AMD EPYC), summing to 19 s.", "Its runs, timed or not, include those on the perfect crystal, and the semilocal search for the defect's structures."]}}